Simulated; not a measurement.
{"step": "SiCl3I* → SiCl3* + I*", "face": "C49-TiSi₂(021)", "about": "Part of a network of reactions for the thermal atomic layer deposition of TiSi2 on itself. The slab was cut from the crystal at rev-vdW-DF2's lattice (a = 3.537, b = 13.585, c = 3.572 Å), and is 8.6 Å thick, with its lowest 56% of atoms held and Si outermost. In rev-vdW-DF2 it had the lowest surface energy, by only 0.1%, of 34 endings of 9 low-index faces that aren't polar, each in its smallest cell, at chemical potentials midway between those of the film's equilibria with its two neighbouring solids. In rev-vdW-DF2's tests of this slab with Cl, CO and an adatom, a finer k-mesh than the energies' moved an energy of adsorption by up to 0.010 eV (0.7%), a wider cell (where the site was the same) by 0.01 eV (0.8%), and more held layers by 0.04 eV (3.3%), where the percentages are of those energies' mean size. By rev-vdW-DF2's static energies this ending would take up more Si even at the film's Si-poor limit, so a lone fragment here binds to a face that would probably be partly covered. The solid TiSi2 of a cycle's reactions is the usual form, against which this one's static energy is -0.015 eV an atom in rev-vdW-DF2. The film is taken to be this form of the crystal, though it may grow in another, or be amorphous.", "method": "Plane-wave PAW DFT in our DFT code. rev-vdW-DF2 made the structures and vibrations, from starts that learned potentials proposed, and r²SCAN+rVV10, optB88-vdW and RPBE are single points on those structures. optB88-vdW is close kin to rev-vdW-DF2, so their agreement shows little, and RPBE has no dispersion, so it binds large fragments too weakly. A star marks what is adsorbed. Each fragment is alone in its cell on a clean face, where a film that grows is crowded and rough. Energies are electronic, with no zero-point energy unless they say so. The slab is Ti30Si60, with its lowest 50 atoms held, in a cell of 1.36 nm² by 27.5 Å, with a dipole correction. Its k-mesh is 2×2 shifted for structures and 3×3 for energies, which are extrapolated from a Gaussian smearing of 0.2 eV. Each energy had a search for lower electronic states. rev-vdW-DF2's also tested for a magnet, and the other methods have spin only where it found one. Wavenumbers are with the slab held still, so by the reduced mass the stretch of a bond to one of its atoms is too low, by up to about half where that atom is much the lighter. Reactants and products are each at their lowest found, and apart, from runs that aren't among those timed here. For a metal complex that any cycle doses, a whole silane, H2, O2, O3 and N2O, that is only among the forms in which it lands from the gas. Free molecules and solids were relaxed in rev-vdW-DF2 too, in cells and meshes of their own, and each method has one cutoff for them and the slab. Atoms count as bonded within 1.22 times the sum of their covalent radii plus 0.1 Å, and hollows of different stacking aren't told apart.", "search": "The learned potential PET-MAD began 18 scans and 40 guesses with the bonds half made, and refined the lowest, which it also tried at 24 other places. Another learned potential climbed from 32 copies of the lowest tops. DFT tried 3 of the lowest paths, and a lower one may exist. Moves between sites and conformers are taken to be faster than the step. One calculator jumped between all these structures, which is the likely cause of any warning on its trajectory's energy.", "known_errors": ["Against 15 barriers of small molecules on Ru, Rh, Ir and NiAl, derived from measurements (three are those of functionals that match molecular beams, one of them RPBE), the mean absolute error was 0.41 eV (46% of the mean size) in rev-vdW-DF2, 0.50 (55%) in r²SCAN+rVV10, 0.35 (39%) in optB88-vdW and 0.16 (18%) in RPBE. On average rev-vdW-DF2 put the 7 from the gas 0.56 eV (77%) too low, the 5 splittings on the surface 0.29 eV (31%) too low and the 3 recombinations 0.28 eV (22%) too high. In rev-vdW-DF2, 29 differences between them of over 0.2 eV (0.87 on average) were 58% off, and 86% had the right sign. So rev-vdW-DF2 missed our pass mark (0.2 eV and 25%, with differences under 50% off and 85% right in sign). RPBE met it. Trends between faces are barely tested. No measured case had a halogen, a precursor or a large ligand, or was on Mo or a silicide.", "A random 162 steps were searched again on PET-MAD alone, about three times as hard and from another seed. In rev-vdW-DF2 its top was over 0.1 eV lower (about 14% of a typical barrier) in 24, and that much higher in 11. Only 10 of the lower ones were converged saddles that lead to the products, and those were at most 0.5 eV lower.", "As a test of the program alone, VASP made r²SCAN+rVV10 single points on the same structures for 1099 steps of smaller fragments without spin. Its barriers differed from our DFT code's by a mean 0.004 eV (0.6% of their mean size), and by at most 0.03."], "outcome": "The top is a saddle that was converged on DFT's forces, with a negative curvature along its mode. DFT relaxations from its two sides gave the structures before and after it. Those could stop at 0.05 eV/Å, so either may be a shelf and no true minimum.", "top_above_the_reactants_eV": {"rev-vdW-DF2": 0.09, "r²SCAN+rVV10": 0.25, "optB88-vdW": 0.15, "RPBE": 0.41, "range": "0.32 eV, 142% of their mean size (0.16 eV without RPBE)"}, "top_above_the_free_molecule_eV": {"rev-vdW-DF2": -0.34, "r²SCAN+rVV10": -0.19, "optB88-vdW": -0.39, "RPBE": 0.64, "range": "1.03 eV, 264% of their mean size (0.20 eV without RPBE)", "signs": "differ, but only by RPBE's"}, "reaction_energy_eV": {"rev-vdW-DF2": -1.48, "r²SCAN+rVV10": -1.6, "optB88-vdW": -1.4, "RPBE": -0.92, "range": "0.68 eV, 50% of their mean size (0.20 eV without RPBE)", "signs": "agree"}, "rates": {"about": "By transition-state theory, at kT/h over the highest in free energy of the top and the two sides, with no tunnelling, diffusion or count of equivalent paths. Where two fragments meet, a constant is per site, and is to be multiplied by both coverages. The adsorbate's atoms vibrate harmonically on a rigid slab, with imaginary modes and those under 50 cm⁻¹ raised to that, which understates the entropy of what is loosely bound.", "°C": [200, 300, 400], "forward": {"rev-vdW-DF2_zero_point_change_to_the_top_eV": -0.03, "rev-vdW-DF2_prefactor_over_the_top_at_300_°C_per_s": "4.1e+12", "log10_rate_constant_per_s": {"rev-vdW-DF2": [11.9, 12.1, 12.2], "r²SCAN+rVV10": [10.2, 10.7, 11.0], "optB88-vdW": [11.2, 11.5, 11.7], "RPBE": [8.5, 9.3, 9.8], "range": [3.4, 2.8, 2.4], "range_without_RPBE": [1.7, 1.4, 1.2]}}, "backward": {"rev-vdW-DF2_zero_point_change_to_the_top_eV": -0.02, "rev-vdW-DF2_prefactor_over_the_top_at_300_°C_per_s": "4.5e+12", "log10_rate_constant_per_s": {"rev-vdW-DF2": [-3.9, -1.0, 1.1], "r²SCAN+rVV10": [-6.9, -3.5, -1.0], "optB88-vdW": [-3.7, -0.9, 1.2], "RPBE": [-1.4, 1.1, 2.8], "range": [5.5, 4.6, 3.8], "range_without_RPBE": [3.2, 2.6, 2.2]}}, "from_the_gas": {"about": "Of an ideal gas that is trapped at every collision, and then either leaves or takes this step, on 15 sites a nm².", "collisions_per_site_and_s_at_10_Pa": [5000.0, 4500.0, 4200.0], "log10_chance_per_collision": {"rev-vdW-DF2": [-0.9, -1.3, -1.6], "r²SCAN+rVV10": [-2.5, -2.7, -2.7], "optB88-vdW": [-0.5, -0.9, -1.2], "RPBE": [-11.3, -9.9, -8.9], "range": [10.8, 9.0, 7.7], "range_without_RPBE": [2.0, 1.8, 1.5]}}}, "in_rev-vdW-DF2": {"apart": {"SiCl3I*": "no bond to the slab", "SiCl3*": "Si to 1 Si", "I*": "I to 1 Si and 1 Ti"}, "along_the_path": {"before": {"eV_against_the_top_on_the_structures_mesh": -0.12, "parting_Si2–I5_Å": 2.57, "bonded": "I to 1 Si and 1 Ti"}, "top": {"eV_against_the_top_on_the_structures_mesh": 0.0, "parting_Si2–I5_Å": 2.78, "bonded": "I to 1 Si and 1 Ti"}, "after": {"eV_against_the_top_on_the_structures_mesh": -1.34, "parting_Si2–I5_Å": 4.16, "bonded": "Si to 1 Si; I to 1 Si and 1 Ti"}}, "at_the_top": {"bonds_to_the_slab_Å": {"I5–Si(s)": [2.82], "I5–Ti(s)": [2.85]}, "own_bonds_Å": {"Cl1–Si2": 2.08, "Si2–Cl3": 2.08, "Si2–Cl4": 2.09, "Si2–I5": 2.78}, "bader_charge_e": -0.36, "bader_charges_e": {"Cl1": -0.72, "Si2": 2.05, "Cl3": -0.72, "Cl4": -0.73, "I5": -0.24}, "work_function_eV": {"clean": 4.95, "with_it": 5.33}, "d_band_centre_of_the_bonded_atoms_when_clean_eV": 1.01, "largest_move_of_a_slab_atom_Å": 0.22, "wavenumbers_cm-1": "57i 15 23 42 55 64 78 87 115 142 170 238 427 508 514", "structure_Å": "Cl1 0.00 0.00 5.07; Si2 0.14 0.87 3.19; Cl3 -0.98 2.62 3.34; Cl4 2.15 1.37 2.97; I5 -0.72 -1.34 1.73; Ti(s) 0.10 -0.88 -0.96; Si(s) -1.66 -2.97 -0.38"}}, "notes": ["SiCl3I* is taken as it lands from the gas, with no full bond from its Si to the slab. A form with one may be much lower, and may be the one in which it lands on another face.", "In RPBE the reactant lies above the free molecule at this structure, so that method's rates here mean little."], "run_times": ["a search for a fragment's poses with the learned potential PET-MAD (95 atoms): 560 s on 16 vCPUs (Intel Xeon).", "a search for a step's saddles with the learned potential PET-MAD (95 atoms): 1,399 s on 16 vCPUs (Intel Xeon).", "rev-vdW-DF2 search for a saddle and its ends in our DFT code, with the learned potential PET-MAD choosing the steps, 2 runs (95 atoms): 837 to 1,476 s each on 16 vCPUs (Intel Xeon).", "rev-vdW-DF2 relaxation of a slab in our DFT code (90 atoms): 52 s on 16 vCPUs (Intel Xeon).", "rev-vdW-DF2 single point on a slab in our DFT code, with a search for lower electronic states, 3 runs (90 to 95 atoms): 22 to 345 s each on 16 vCPUs (AMD EPYC).", "r²SCAN+rVV10 single point on a slab in our DFT code, with a search for lower electronic states, 2 runs (90 to 95 atoms): 124 to 382 s each on 16 vCPUs (AMD EPYC, Intel Xeon).", "optB88-vdW single point on a slab in our DFT code, with a search for lower electronic states, 2 runs (90 to 95 atoms): 68 to 164 s each on 16 vCPUs (Intel Xeon).", "RPBE single point on a slab in our DFT code, with a search for lower electronic states, 2 runs (90 to 95 atoms): 38 to 79 s each on 16 vCPUs (AMD EPYC, Intel Xeon).", "searches for saddles and their ends with a learned potential, and not DFT (95 atoms): 29 s on one shared H100.", "rev-vdW-DF2 force constants of an adsorbate by finite differences in our DFT code (95 atoms): 773 s on 16 vCPUs (AMD EPYC)."]}